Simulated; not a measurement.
{"formula": "Mg2Rh3Ga", "space_group": "P-3m1", "property": "electric field gradients and quadrupole couplings", "method": {"name": "r²SCAN", "program": "dft", "known_error": "In our tests on 74 crystals, 83 quadrupole couplings of various elements lay typically 10% from the measured ones, and within 25% four times in five, though small ones can be far off."}, "notes": ["The gradients are for atoms at rest. Vzz is the tensor's principal value of largest size. A coupling is the size of eQVzz/h, for the isotope's tabulated quadrupole moment Q (Stone, IAEA, INDC(NDS)-0833, 2021). A site's number counts its element's sites in the structure's order."], "caution": "Some of these results are doubtful; see the notes after them.", "structure": {"cell": {"a": 4.312, "c": 5.268}, "sites": [["Mg", "2d", "1/3", "2/3", 0.1609], ["Rh", "1a", 0, 0, 0], ["Rh", "2d", "1/3", "2/3", 0.6559], ["Ga", "1b", 0, 0, 0.5]], "relaxed_in": "r²SCAN", "starting_structure": "a guess, made by putting other elements into another crystal's structure, and relaxing or resizing it with learned potentials"}, "values": {"sites": {"Mg": {"Vzz_1e21_V_per_m2": 0.0}, "Rh1": {"Vzz_1e21_V_per_m2": 0.66, "asymmetry": 0.0}, "Rh2": {"Vzz_1e21_V_per_m2": null}, "Ga": {"Vzz_1e21_V_per_m2": -0.19, "asymmetry": 0.0, "Vzz_axis": "along c (towards a neighbouring Rh)", "isotope": "69Ga", "quadrupole_coupling_size_MHz": 0.769, "highest_NQR_line_MHz": 0.384}}}, "ground_state": {"method": "r²SCAN", "program": "dft", "energy_above_hull_meV_per_atom": 0, "magnetic_order": "none"}, "notes_on_the_results": {"notes": ["In 10²¹ V/m², Vzz comes out as −0.17 (asymmetry 0.00) at Rh2. That isn't given as a value, since it changes much with the k-points.", "At Ga, a coarser mesh of k-points changes the gradient by 22%.", "By Löwdin's projections, Ga's p orbital along the axis of Vzz holds 0.88 electrons, and the two across it 0.84 each on average. These counts move charge from anions to cations, so they compare only between sites with like neighbours, and to about 0.03 electron. In our tests an imbalance of under 0.2 electron followed the gradient poorly.", "At Mg, Vzz is under 0.005 in size, and is counted as zero.", "At Rh1, a coarser mesh of k-points may change the gradient by up to a quarter, or by 0.04 × 10²¹ V/m² where it is small."]}, "run_times": {"this_property": ["r²SCAN single point with electric field gradients (6 atoms, 5,808 k-points): 12 s on 16 vCPUs (AMD EPYC).", "r²SCAN single point with electric field gradients (6 atoms, 2,304 k-points): 17 s on 4 vCPUs (AMD EPYC).", "r²SCAN single point (6 atoms, 1,152 k-points): 15 s on 4 vCPUs (AMD EPYC).", "Together these used 5.3 vCPU-minutes."]}}